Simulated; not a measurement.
{"formula": "LiBeBO3", "space_group": "P-1", "property": "relaxed structure and formation energy", "method": {"name": "r²SCAN", "program": "dft", "known_error": "On oxides and halides in our tests, it missed measured formation enthalpies by 0.07 eV per atom and volumes by 1% on average. Its competing phases and elements may have used any of our builds. Put on one zero, their energies agreed within 0.13 meV per atom in nine of ten, but about one magnetic run in fifty ended in another state."}, "notes": ["A learned potential took the relaxation's first steps, and DFT finished it. No distortion of lower symmetry was looked for, except any that an order of spins or orbitals brings, so the crystal may be unstable against one.", "The hull is built from a list of measured and predicted phases of these elements, in the same method. Most of those were relaxed by a learned potential and then loosely by DFT, which in a few left the potential's cell as it was.", "A label such as O1 counts that element's sites, in the structure's order.", "The formation energy is relative to bcc Li, hcp Be, α-rhombohedral B and O₂ molecules.", "Our list of phases has no other structure of this formula, so none was compared.", "The gap in r²SCAN is typically 20 to 30% too narrow, by our tests."], "structure": {"cell": {"a": 4.605, "b": 4.667, "c": 5.851, "alpha": 68.27, "beta": 72.17, "gamma": 61.12}, "sites": [["Li", "2i", 0.2441, 0.1299, 0.1617], ["Be", "2i", 0.142, 0.2733, 0.6568], ["B", "2i", 0.4293, 0.598, 0.7313], ["O", "2i", 0.1692, 0.9016, 0.7404], ["O", "2i", 0.2434, 0.4224, 0.3398], ["O", "2i", 0.3755, 0.3108, 0.7927]], "relaxed_in": "r²SCAN", "before_relaxation": {"source": "a measured one from the Crystallography Open Database", "space_group": "P-1", "cell": {"a": 4.626, "b": 4.686, "c": 5.894, "alpha": 68.22, "beta": 72.01, "gamma": 61.02}, "sites": [["Li", "2i", 0.2419, 0.1288, 0.1632], ["Be", "2i", 0.1428, 0.2725, 0.6576], ["B", "2i", 0.4295, 0.597, 0.7308], ["O", "2i", 0.1706, 0.9017, 0.7402], ["O", "2i", 0.2435, 0.4232, 0.3397], ["O", "2i", 0.3754, 0.312, 0.7917]]}}, "values": {"formation_energy_eV_per_atom": -2.691, "energy_above_hull_meV_per_atom": 10, "cohesive_energy_eV_per_atom": 6.04, "band_gap_eV": 6.98, "gap_is_direct": false, "least_direct_gap_eV": 7.12, "density_g_per_cm3": 2.46, "volume_Å3_per_atom": 8.42, "magnetic_order": "none", "dimensions_of_bonding": 3, "is_polar": false, "nearest_neighbours_Å": {"B–O": 1.35, "Be–O": 1.57, "Li–O": 1.87}, "neighbours": {"Li": "4 O at 1.87 to 2.02 Å [LiO₄ tetrahedron, angles 98 to 116°]", "Be": "4 O at 1.57 to 1.72 Å [BeO₄ tetrahedron, angles 92 to 116°]", "B": "3 O (1 at 1.35, 1 at 1.38 and 1 at 1.40 Å)", "O1": "1 B at 1.35 Å, 1 Be at 1.57 Å and 1 Li at 1.87 Å", "O2": "1 B at 1.40 Å, 2 Be at 1.65 and 1.72 Å and 1 Li at 2.00 Å", "O3": "1 B at 1.38 Å, 1 Be at 1.62 Å and 2 Li at 1.94 and 2.02 Å"}, "shortest_distances_of_other_pairs_Å": {"Be–Be": 2.34, "Li–Li": 2.61, "Li–Be": 2.81}, "lowest_mixture_of_other_formulas": [{"formula": "LiBO2", "space_group": "I-42d", "share_of_atoms": 0.667, "formation_energy_eV_per_atom": -2.562, "structure_is_from": "the Materials Project"}, {"formula": "BeO", "space_group": "P6_3mc", "share_of_atoms": 0.333, "formation_energy_eV_per_atom": -2.978, "structure_is_from": "the Materials Project"}], "energy_above_that_mixture_meV_per_atom": 10}, "measured": ["Measured at an unlisted temperature: a = 4.626 Å, b = 4.686 Å, c = 5.894 Å, α = 68.22°, β = 72.01° and γ = 61.02° (Wang et al., Inorganic Chemistry, 2014; COD 4337785). The relaxed volume is 1.4% smaller. In the measured cell, the relaxed fractional coordinates put every atom within 0.02 Å of its measured place.", "Measured: volume 8.54 Å³/atom (293 K, diffraction)."], "notes_on_the_results": {"notes": ["Through its 4 O, Li shares an edge with 1 Li, and corners with 5 Be and 4 B. Through its 4 O, Be shares an edge with 1 Be, and corners with 5 Li and 4 B. Through its 3 O, B shares corners with 4 Li and 4 Be.", "The relaxed crystal is itself among the listed phases, one from the Materials Project, and the Materials Project or the COD lists a sample in its space group.", "No moments survive from a start with parallel spins.", "The band gap is indirect, from the zone-boundary point k = (0.5, 0, 0.5) to Γ. The least direct gap lies at Γ. Here k is in the reciprocal axes of the conventional cell."]}, "run_times": {"relaxation_and_ground_state": ["r²SCAN single point (12 atoms, 100 k-points, spin-polarised): 11 s on 4 vCPUs (AMD EPYC).", "r²SCAN single point (12 atoms, 384 k-points): 9 s on 16 vCPUs (AMD EPYC).", "r²SCAN relaxation (12 atoms, 100 k-points, 6 steps): 8 s on 16 vCPUs (AMD EPYC).", "r²SCAN single point with band energies (12 atoms, 100 k-points, bands at 340 k-points): 12 s on 16 vCPUs (AMD EPYC).", "r²SCAN single point with band energies (12 atoms, 100 k-points, bands at 44 k-points): 7 s on 4 vCPUs (AMD EPYC).", "Together these used 8.9 vCPU-minutes."]}}